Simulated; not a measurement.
{"formula": "BiTiSe2", "space_group": "P2/c", "property": "band gap", "method": {"name": "HSE06, without phonons or spin–orbit coupling", "program": "dft", "known_error": "In our tests HSE06 left no gap in two magnets that are measured to have one of about 1 eV or more."}, "notes": ["The calculation keeps the crystal's symmetry, so it could miss a gap that needs orbitals or charges to order, or atoms to pair."], "caution": "The crystal's structure or ground state is in some doubt; see the notes after the results.", "structure": {"cell": {"a": 9.227, "b": 3.558, "c": 6.231, "beta": 103.81}, "sites": [["Bi", "2e", 0, 0.1648, 0.25], ["Ti", "2f", 0.5, 0.7477, 0.25], ["Se", "4g", 0.3303, 0.2444, 0.3576]], "relaxed_in": "r²SCAN", "starting_structure": "a calculated one from the Alexandria database"}, "values": {"band_gap_eV": 0.0, "sizes_of_the_largest_moments_within_atomic_spheres_μB": {"Ti": 0.69}}, "ground_state": {"method": "r²SCAN", "program": "dft", "energy_above_hull_meV_per_atom": 70, "band_gap_eV": 0.0, "band_gap_with_spin_orbit_eV": 0.0, "magnetic_order": "antiferromagnetic", "kind_of_order_is_decided_in_this_method": false}, "notes_on_the_results": {"notes": ["The remaining notes are on the crystal's structure and ground state.", "The magnetic order is undecided, since the lowest states are too close to rank with confidence. DFT often gives a metal weak moments that the real one lacks, so this one's may not be real.", "In its magnetic order, a distortion strains the crystal by up to 0.5% and shifts atoms by up to 0.03 Å, which is averaged out in the structure that is given.", "The moments vanish in a run with spin–orbit coupling, so the magnetic order that is given may exist only without it."]}, "run_times": {"this_property": ["HSE06 single point with band energies, 2 runs (16 atoms, 42 k-points, bands at 13 k-points, spin-polarised): 1.9 to 5.3 min each on 32 vCPUs (Intel Xeon).", "PBEsol+U single point, 6 runs (16 atoms, 6 k-points, spin-polarised): 15 to 31 s each on 4 vCPUs (Intel Xeon), summing to 2.1 min.", "PBEsol+U search for the lowest filling of the orbitals (16 atoms, 6 k-points, spin-polarised, light settings): 4.3 min on 4 vCPUs (Intel Xeon).", "Together these used 4.2 vCPU-hours."]}}